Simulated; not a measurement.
{"material": "amorphous Al₀.₆Be₀.₄O₁.₁₁N₀.₁₂ on 4H-SiC", "family": "amorphous insulators on GaN and silicon carbide", "design": {"channel": "4H-SiC", "host": "Al", "guest": "Be", "share": 0.4, "nitrogen": 0.1}, "what": "band alignment of amorphous Al₀.₆Be₀.₄O₁.₁₁N₀.₁₂ on 4H-SiC(0001)", "method": "The line-up is the mean of 10 stacks in r²SCAN, and the insulator's edges are the median of 6 vibrating cells in dielectric-dependent PBE0. All were quenched with the learned potential PET-MAD. The channel's edges are HSE06's, with spin–orbit coupling. The code is our DFT code, but for the channel's lattice and spin–orbit shift and the permittivity, which are VASP's. The interfaces are abrupt, with no interlayer. A stack has a gap if r²SCAN gives it over 0.3 eV at its one k-point. The others are averaged in, and the barriers are unsound if they are the majority. The optical permittivity is from r²SCAN in VASP.", "check_against_measurements": {"summary": "Barriers for holes were compared with 18 photoemission values from three groups, mostly of simple oxides on GaN. A change of insulator within one group's values was 0.63 eV off, against 1.03 eV for predicting no change, but among the metal oxides alone it was hardly better than predicting no change. Barriers for electrons failed the same check (1.6 eV off, no better than no change), and oxynitrides, the interface's own dipole and the other properties are unchecked.", "properties": {"barrier for holes": {"bar": "missed, with an error in a change of 0.63 eV, where 0.5 was allowed and predicting no change gives 1.03", "least_change_taken_as_resolved": "0.65 eV"}}, "failed": {"barrier for electrons": "an error in a change of 1.63 eV, against a bar of 0.50 and 1.60 for predicting no change"}}, "known_limit": "Against 12 measured cases on GaN and SiC, ten of this method's conduction edges were within about 0.8 eV, as often high as low. MgO's was about 3 eV too low, and that of an oxide of Al and Ti 1.5 eV too high. So a change in the barrier for electrons between insulators was no better than predicting none.", "caveats": ["By our own rule, a cell is partly crystallised if its cations' strongest Bragg peak is over half a perfect crystal's. Glassy ones have 0.15 to 0.4 of it, and some lie between.", "The hybrid's gaps of these glasses can miss those of real films by about 2 eV either way. Silica's is 9.9 eV against a measured 8.9 (Afanas'ev and Stesmans, 2000), and MgO's barriers on GaN are 2.3 eV for holes and 0.1 for electrons, against a measured 1.2 and 2.8 (Supardan and colleagues, 2019)."], "against_photoemission": "This very pair wasn't compared. In the check's Al₂O₃ on 4H-SiC, the insulator's conduction edge over the channel's valence edge is 0.82 eV below one group's measured value, and the barrier for holes is 0.71 eV above one group's measured value. Nitrogen moves the valence edge, and this design may miss by another amount.", "percent_of_stacks_with_a_gap": 100.0, "channel_gap_ev": 3.137, "values": {"electron_barrier_ev": 1.355, "hole_barrier_ev": 2.364, "insulator_gap_ev": 6.856, "density_g_cm3": 2.623, "optical_permittivity": 2.73}, "standard_errors_of_sampling": {"electron_barrier_ev": 0.15, "hole_barrier_ev": 0.166, "insulator_gap_ev": 0.096, "density_g_cm3": 0.023, "optical_permittivity": 0.018}, "partly_crystallised_but_counted_with_the_rest": {"stacks": "0 of 10", "cells_of_the_glass": "0 of 6"}, "definitions": "The barrier for holes is the channel's valence edge less the insulator's, and that for electrons is the insulator's conduction edge less the channel's. By our own rule, the glass's valence edge passes over one filled level for every 20 anions, which in oxides usually puts it 0.2 to 0.7 eV under the highest, and with nitrogen can put it further. Its conduction edge passes over up to as many empty levels that are spread over fewer than ten atoms.", "run_times": ["r²SCAN and HSE06 on the channel's crystal in our DFT code (8 atoms): 8 s on 16 vCPUs (Intel Xeon).", "melt, quench and vibrations of the glass with PET-MAD, 6 runs (134 atoms): 3,129 to 3,821 s each on 4 vCPUs (AMD EPYC).", "r²SCAN relaxation of the glass in our DFT code, 6 runs (134 atoms): 123 to 584 s each on 16 vCPUs (Intel Xeon).", "levels of the glass in our DFT code, once with HSE06 and twice with dielectric-dependent PBE0, 6 runs (134 atoms): 179 to 458 s each on 16 vCPUs (Intel Xeon).", "melt and quench of the insulator on the channel with PET-MAD, 10 runs (307 atoms): 661 to 3,464 s each on 16 vCPUs (AMD EPYC, Intel Xeon).", "r²SCAN relaxation of the stack in our DFT code, 10 runs (403 atoms): 183 to 529 s each on 16 vCPUs (Intel Xeon)."]}